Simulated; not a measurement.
{"formula": "Y3Ga5O12", "space_group": "Ia-3d", "property": "the electronic and static permittivities, Born charges and optical vibrations at Γ", "method": {"name": "the dielectric response, starting from the crystal as relaxed in HSE06+D3", "program": "our DFT code", "run_in": "HSE06+D3", "as_run": ["Our DFT code calculated the response to a field and the vibrations at Γ by perturbation theory in HSE06+D3, for the relaxed crystal. The force constants come from a coarser k-mesh than usual, and are corrected by the change that r²SCAN shows between the two."], "by_quantity": ["birefringence: HSE06+D3, of the electrons alone, at long wavelengths; in size", "refractive index: HSE06+D3, of the electrons alone, at long wavelengths"], "in_general": "Perturbation theory gives the electronic permittivity and, except in most magnets, the Born charges. Where it can't take the ground state's functional, another stands in. Harmonic vibrations give the ions' part. Against measurements, r²SCAN's electronic permittivity was typically 5% off (HSE06's 2%), at worst 31% high or 66% low, and the top frequency 3%. Across 120 crystals, r²SCAN's static permittivity was typically 4% off below 20, and 21% above. Our DFT code gives the electrons' response and force constants. A repeat uses VASP. Our own scripts take slopes where runs give only forces or Berry phases, impose symmetry and sum rules, find the modes, and apply Gonze and Lee's formulas."}, "notes": ["Our DFT code calculated the response to a field and the vibrations at Γ by perturbation theory in HSE06+D3, for the relaxed crystal. The force constants come from a coarser k-mesh than usual, and are corrected by the change that r²SCAN shows between the two."], "values": {"electronic_permittivity": 3.65, "static_permittivity": 11.9, "refractive_index": 1.91, "birefringence": 0, "lowest_optical_vibration_at_Γ_in_cm⁻¹": 109, "highest_vibration_at_Γ_without_the_longitudinal_shift_in_cm⁻¹": 776, "highest_vibration_at_Γ_with_the_longitudinal_shift_in_cm⁻¹": 776}, "structure": {"cell": {"a": 12.188}, "sites": [["Y", "24c", 0.125, 0, 0.25], ["Ga", "16a", 0, 0, 0], ["Ga", "24d", 0.375, 0, 0.25], ["O", "96h", 0.0276, 0.056, 0.65]], "relaxed_in": "HSE06+D3", "starting_structure": "a measured one from the Crystallography Open Database"}, "notes_on_the_results": {"notes": ["Electronic permittivity ε∞, with the ions held: 3.65. Well below the gap and above the vibrations, the mean gives a refractive index of 1.910.", "Born charges in e, as means over directions: Y +3.75, Ga1 +3.33, Ga2 +2.78 (principal values +2.61, +2.61 and +3.11), O −2.19 (principal values −2.50, −2.06 and −2.00).", "Static permittivity, with the ions free and the cell held: 11.9. Of the 8.22 that the ions add to the mean, 3.24 comes from the vibration at 331 cm⁻¹ (kinetic energy 50% O, 27% Ga and 23% Y), 1.03 from that at 380 cm⁻¹ (75% O and 23% Ga) and 0.80 from that at 382 cm⁻¹ (70% O and 30% Ga). The lowest vibration that adds 0.1 or more is at 113 cm⁻¹ (76% Ga and 18% O), and adds 0.13. The polar vibrations' mean frequency, weighted by what each adds and taken over inverse squares, is 280 cm⁻¹.", "Optical vibrations at Γ, without the longitudinal shift, run from 109 to 776 cm⁻¹, and number 237. The lowest one's kinetic energy is 63% Y, 24% Ga and 13% O, and the highest one's 89% O. With the field that a long polar wave brings, the polar vibrations reach 742 cm⁻¹ at most, so the highest frequency is still the 776 of one that isn't polar."]}, "run_times": {"this_calculation": ["Our DFT code, HSE06+D3 DFPT Γ-point phonons with their ground state (80 atoms, 2×2×2 k-mesh): 3.4 h on 32 vCPUs (AMD EPYC).", "Our DFT code, r²SCAN DFPT Γ-point phonons with their ground state, 2 runs (80 atoms): 29 min (2×2×2 k-mesh) and 60 min (3×3×3 k-mesh) on 16 vCPUs (Intel Xeon).", "Our DFT code, HSE06 single point (80 atoms, 2×2×2 k-mesh): 7.6 min on 16 vCPUs (Intel Xeon).", "Our DFT code, HSE06 DFPT permittivity and Born charges with their ground state (80 atoms, 2×2×2 k-mesh): 15 min on 32 vCPUs (Intel Xeon).", "Together these used 144 vCPU-hours."]}}